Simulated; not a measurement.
{"formula": "SrLaAgSe2S", "space_group": "Cmcm", "property": "point defect", "of": {"defect": "Y on Sr's site"}, "method": {"name": "HSE06 supercell at one k-point, with the atoms held where r²SCAN+rVV10 left them after a search in PBEsol, and corrected for its size", "program": "VASP 6.6.1, with our DFT code for the band gap and the permittivities, and pydefect 0.10.1 for the correction"}, "notes": ["Charges from +1 to −1 were calculated, in a supercell of 60 atoms whose images lie 10.8 Å apart. There, at one mean-value k-point, away from Γ, VASP relaxed twelve defect structures with PBEsol, and then, with r²SCAN+rVV10, the best at each charge that the defect held. A relaxation stops, often at its first step in the second functional, once it is predicted to gain under 4 meV more in the first or 8 meV in the second, and that gain is counted. One that runs out of steps may have up to 50 meV left. The size correction (after Kumagai and Oba) uses a static permittivity of 12.6 to 18.0 by axis.", "Only the nearest neighbours are listed, so longer bonds may be left out.", "A shallow level's depth isn't the hybrid's own, since the model takes its mass and permittivity from the study in r²SCAN.", "The remaining notes are on the crystal's structure and ground state.", "r²SCAN+rVV10 puts Cu's and Ag's filled d levels too high, so such a compound's gap is typically 0.6 to 1.1 eV too narrow, and can close."], "caution": "Some of these results are doubtful; see the notes after them.", "structure": {"cell": {"a": 4.251, "b": 13.63, "c": 10.77}, "sites": [["Ag", "4c", 0, 0.4772, 0.25], ["Sr", "4c", 0, 0.7426, 0.25], ["La", "4a", 0, 0, 0], ["Se", "8f", 0, 0.352, 0.065], ["S", "4c", 0, 0.0852, 0.25]], "relaxed_in": "r²SCAN+rVV10", "starting_structure": "a calculated one from the Open Quantum Materials Database"}, "values": {"host_band_gap_eV": 2.31, "stable_charges": [1, 0], "transition_levels": [{"charges": "+1/0", "above_valence_band_eV": 2.26, "below_conduction_band_eV": 0.05, "kind": "shallow donor"}]}, "ground_state": {"method": "r²SCAN+rVV10", "program": "our DFT code", "energy_above_hull_meV_per_atom": 26, "magnetic_order": "none"}, "notes_on_the_results": {"notes": ["VASP then ran HSE06 on three of the defect's structures and on the perfect cell, with the atoms held. Those are the states that were stable in r²SCAN or might become so, and the hybrid hasn't tested any other charge. The valence-band top is the perfect cell's highest level, moved by r²SCAN's step from its k-point to the true top, and the gap of 2.3 eV is HSE06's by our DFT code.", "As the Fermi level rises through the gap, the defect's charge goes from +1 to 0. (+1/0) is shallow: no deeper state of its electron was found, and a hydrogen-like model with a calculated band mass of 0.79 free-electron masses binds it by roughly 0.047 eV. No negative state was found to be stable in the gap (though the crossing (+1/−1) lies only 0.19 eV inside the conduction band).", "Counting from the valence-band top, the study from r²SCAN+rVV10's energies, in the same gap, has (+1/0) shallow, about 0.047 eV from the conduction-band bottom by a hydrogen-like model.", "At a charge of +1, it has 2 S at 2.87 Å, 6 Se at 3.07 to 3.64 Å and 1 Ag at 3.62 Å, where Sr had 2 S at 3.02 Å, 6 Se at 3.27 to 3.63 Å and 1 Ag at 3.62 Å.", "Much of the conduction-band bottom lies on La, whose 4f levels r²SCAN+rVV10 misplaces, so the defect's levels are less sure than usual. At a charge of −1 the extra electrons spread widely from each of the search's usual starting structures that settled in PBEsol, whose conduction band lies too low. So four distorted starting structures were relaxed again at a k-point where that band lies 0.35 eV higher. None gave a settled structure with those electrons localised in the gap. A DX centre isn't ruled out."], "on_the_method": {"known_error": "Twenty donors' levels were 0.13 eV from measured ones on average, but the eight deeper than 0.1 eV were 0.3 off and the worst 1.2."}}, "run_times": {"this_property": ["Our DFT code, r²SCAN single point, 2 runs (12 atoms): 12 s (48 k-points) and 20 s (144 k-points) on 4 vCPUs (AMD EPYC).", "Our DFT code, r²SCAN single point with band energies, 2 runs (12 atoms, 48 k-points): 16 s (bands at 16 k-points) and 19 s (bands at 52 k-points) on 4 vCPUs (AMD EPYC).", "Our DFT code, HSE06 single point with band energies (12 atoms, 48 k-points, bands at 2 k-points): 2.5 min on 16 vCPUs (AMD EPYC).", "Our DFT code, r²SCAN single point with band energies (12 atoms, 96 k-points, bands at 4 k-points): 20 s on 4 vCPUs (AMD EPYC).", "Our DFT code, r²SCAN DFPT Γ-point phonons, permittivity and Born charges with their ground state (12 atoms, 81 k-points, further k-points of its own for the field's response): 72 s on 16 vCPUs (AMD EPYC).", "pydefect, finite-size charge corrections, 15 runs: 2 to 3 s each on 4 vCPUs, summing to 32 s.", "Its runs, timed or not, include those on the perfect crystal, and the semilocal search for the defect's structures."]}}